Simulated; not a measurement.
{"formula": "C16H17NO2", "space_group": "P-1", "property": "relaxed structure and formation energy", "method": {"name": "r²SCAN+rVV10", "program": "dft", "known_error": "On molecular and organic crystals with hydrogen in our tests, none with a Hubbard U, it put 14 formation energies 0.1 eV per atom below their measured enthalpies, and made volumes 5% too small, on average. Its competing phases and elements may have used any of our builds. Put on one zero, their energies agreed within 0.13 meV per atom in nine of ten, but about one magnetic run in fifty ended in another state."}, "notes": ["The hull is built from a list of measured and predicted phases of these elements, in the same method. Most of those were relaxed by a learned potential and then loosely by DFT, which in a few left the potential's cell as it was.", "The formation energy leaves out zero-point energy, which matters with so much hydrogen.", "The cohesive energy is relative to free atoms, and not to free molecules.", "An organic compound can lie far above the hull and still keep, since its bonds change only over high barriers.", "The groups are judged by their atoms' distances, and leave out bonds to metals.", "A label such as C1 counts that element's sites, in the structure's order.", "The formation energy is relative to graphite, H₂ molecules, O₂ molecules and N₂ molecules.", "Our list of phases has no other structure of this formula, so none was compared.", "In a crystal of molecules, the gap in r²SCAN+rVV10 was typically 35 to 45% narrower than by G₀W₀ in our tests."], "values": {"formation_energy_eV_per_atom": -0.17, "energy_above_hull_meV_per_atom": 139, "cohesive_energy_eV_per_atom": 4.99, "band_gap_eV": 3.07, "gap_is_direct": false, "least_direct_gap_eV": 3.11, "density_g_per_cm3": 1.39, "volume_Å3_per_atom": 8.48, "magnetic_order": "none", "covalent_groups_of_non_metals_per_formula_unit": {"C16H17NO2": 1}, "dimensions_of_bonding": 0, "is_polar": false, "nearest_neighbours_Å": {"C–H": 1.08, "C–O": 1.21, "C–C": 1.38, "C–N": 1.4}, "neighbours": {"C1, C2 and C5": "3 H at 1.09 Å and 1 C at 1.50 to 1.53 Å", "C3": "1 O at 1.21 Å, 1 N at 1.41 Å and 1 C at 1.50 Å", "C4": "4 C (3 at 1.53 and 1 at 1.54 Å)", "C6 and C11": "2 H at 1.09 to 1.10 Å (106 to 107° apart) and 2 C at 1.49 to 1.54 Å (C–C–C 112 to 116°)", "C7 and C8": "2 C at 1.38 to 1.49 Å and 1 N at 1.40 to 1.42 Å", "C9, C13, C15 and C16": "1 H at 1.08 to 1.09 Å and 2 C at 1.39 to 1.40 Å (C–C–C 117 to 122°)", "C10 and C12": "3 C at 1.38 to 1.45 Å", "C14": "1 O at 1.23 Å and 2 C at 1.45 and 1.51 Å", "H1, H2, H3, H4, H5, H6, H7, H8, H9, H10, H11, H12, H13, H14, H15, H16 and H17": "1 C at 1.08 to 1.10 Å", "O1 and O2": "1 C at 1.21 to 1.23 Å", "N": "3 C (1 at 1.40, 1 at 1.41 and 1 at 1.42 Å)"}, "lowest_mixture_of_other_formulas": [{"formula": "C", "share_of_atoms": 0.375}, {"formula": "CH4", "space_group": "I-43m", "share_of_atoms": 0.347, "formation_energy_eV_per_atom": -0.258, "structure_is_from": "the Materials Project"}, {"formula": "NH3·H2O", "space_group": "Pbca", "share_of_atoms": 0.194, "formation_energy_eV_per_atom": -0.675}, {"formula": "H2O", "space_group": "R-3", "share_of_atoms": 0.083, "formation_energy_eV_per_atom": -1.067, "structure_is_from": "the Materials Project"}], "energy_above_that_mixture_meV_per_atom": 139}, "structure": {"cell": {"a": 7.748, "b": 9.287, "c": 9.909, "alpha": 107.06, "beta": 102.87, "gamma": 107.68}, "sites": [["C", "2i", 0.0284, 0.022, 0.1922], ["C", "2i", 0.1483, 0.4819, 0.6813], ["C", "2i", 0.158, 0.5596, 0.8398], ["C", "2i", 0.1683, 0.05, 0.7925], ["C", "2i", 0.1743, 0.9313, 0.6514], ["C", "2i", 0.1983, 0.2153, 0.7762], ["C", "2i", 0.2453, 0.3489, 0.9224], ["C", "2i", 0.2707, 0.5806, 0.1026], ["C", "2i", 0.2712, 0.7309, 0.1843], ["C", "2i", 0.3159, 0.3413, 0.0594], ["C", "2i", 0.3297, 0.072, 0.9283], ["C", "2i", 0.3322, 0.486, 0.1749], ["C", "2i", 0.3344, 0.7839, 0.3402], ["C", "2i", 0.3681, 0.2078, 0.0737], ["C", "2i", 0.3909, 0.5398, 0.331], ["C", "2i", 0.3928, 0.6901, 0.4137], ["H", "2i", 0.0419, 0.9413, 0.0935], ["H", "2i", 0.0091, 0.3789, 0.6175], ["H", "2i", 0.0501, 0.1398, 0.1826], ["H", "2i", 0.0629, 0.9145, 0.5515], ["H", "2i", 0.0675, 0.2007, 0.6942], ["H", "2i", 0.1448, 0.0433, 0.2912], ["H", "2i", 0.1581, 0.5742, 0.6335], ["H", "2i", 0.1488, 0.8122, 0.6592], ["H", "2i", 0.2245, 0.8043, 0.1302], ["H", "2i", 0.263, 0.4394, 0.6728], ["H", "2i", 0.3149, 0.9765, 0.6387], ["H", "2i", 0.3147, 0.2463, 0.7301], ["H", "2i", 0.3006, 0.9573, 0.9454], ["H", "2i", 0.3368, 0.9013, 0.4054], ["H", "2i", 0.4334, 0.4633, 0.3838], ["H", "2i", 0.4654, 0.0998, 0.9049], ["H", "2i", 0.4389, 0.7346, 0.5355], ["O", "2i", 0.118, 0.6779, 0.8805], ["O", "2i", 0.447, 0.2084, 0.1963], ["N", "2i", 0.2188, 0.4953, 0.9459]], "relaxed_in": "r²SCAN+rVV10", "before_relaxation": {"source": "a measured one from the Crystallography Open Database", "space_group": "P-1", "cell": {"a": 8.064, "b": 9.445, "c": 10.234, "alpha": 107.77, "beta": 104.8, "gamma": 106.59}, "sites": [["C", "2i", 0.0176, 0.0163, 0.1934], ["C", "2i", 0.1412, 0.486, 0.6932], ["C", "2i", 0.1574, 0.5608, 0.8488], ["C", "2i", 0.1696, 0.0548, 0.793], ["C", "2i", 0.1738, 0.9378, 0.6534], ["C", "2i", 0.1953, 0.2175, 0.7799], ["C", "2i", 0.2444, 0.3504, 0.9263], ["C", "2i", 0.2738, 0.5803, 0.1062], ["C", "2i", 0.2764, 0.7293, 0.1891], ["C", "2i", 0.3156, 0.3436, 0.0588], ["C", "2i", 0.3297, 0.0782, 0.9272], ["C", "2i", 0.3356, 0.4875, 0.1749], ["C", "2i", 0.3414, 0.7806, 0.3407], ["C", "2i", 0.3638, 0.209, 0.0707], ["C", "2i", 0.3985, 0.542, 0.3283], ["C", "2i", 0.4013, 0.6896, 0.4105], ["H", "2i", 0.0204, 0.9432, 0.1059], ["H", "2i", 0.0237, 0.3949, 0.6372], ["H", "2i", 0.0331, 0.1183, 0.1871], ["H", "2i", 0.0743, 0.9218, 0.5681], ["H", "2i", 0.0806, 0.2065, 0.7098], ["H", "2i", 0.1169, 0.0321, 0.2788], ["H", "2i", 0.1482, 0.5641, 0.6508], ["H", "2i", 0.1586, 0.836, 0.66], ["H", "2i", 0.2359, 0.7916, 0.1438], ["H", "2i", 0.2411, 0.4504, 0.6911], ["H", "2i", 0.2913, 0.9824, 0.6447], ["H", "2i", 0.2934, 0.2455, 0.7424], ["H", "2i", 0.3034, 0.9768, 0.9387], ["H", "2i", 0.3451, 0.8798, 0.3983], ["H", "2i", 0.438, 0.4802, 0.3745], ["H", "2i", 0.4434, 0.1026, 0.9071], ["H", "2i", 0.4436, 0.728, 0.5131], ["O", "2i", 0.1229, 0.6787, 0.8918], ["O", "2i", 0.434, 0.2061, 0.1903], ["N", "2i", 0.2184, 0.4964, 0.9509]]}}, "measured": ["Measured at an unlisted temperature: a = 8.064 Å, b = 9.445 Å, c = 10.234 Å, α = 107.77°, β = 104.80° and γ = 106.59° (Zuo et al., ACS omega, 2017; COD 4516955). The relaxed volume is 7.5% smaller. In the measured cell, the relaxed fractional coordinates put every atom but H within 0.15 Å of its measured place, and every H within 0.31 Å. A measured place of H is often rough, above all where it was found with X-rays, which hardly see H and put it too near the atom that it is bonded to."], "notes_on_the_results": {"notes": ["DFT reaches this structure both by itself and after a learned potential has taken the relaxation's first steps. No distortion of lower symmetry was looked for, except any that an order of spins or orbitals brings, so the crystal may be unstable against one.", "Its volume ends 7% smaller than in the measured structure from which it began. The calculation leaves out thermal and zero-point expansion.", "The strongest bonds, judged by their lengths, form separate C₁₆H₁₇O₂N groups, and the shortest contact between those is H–H at 2.10 Å. Between atoms other than H it is C–O at 3.16 Å.", "No moments survive from a start with parallel spins.", "The band gap is indirect, from the zone-boundary point k = (0, 0.5, 0) to the zone-boundary point k = (−0.5, 0.5, 0.5). The least direct gap lies at the zone-boundary point k = (0.5, −0.5, 0). Here k is in the reciprocal axes of the conventional cell."]}, "run_times": {"relaxation_and_ground_state": ["The learned potential PET-MAD, first guess at the structure, which DFT may not use (72 atoms): 84 s on 4 vCPUs (AMD EPYC).", "r²SCAN+rVV10 single point, 2 runs (72 atoms, 18 k-points, spin-polarised): 21 s each on 16 vCPUs (Intel Xeon).", "r²SCAN+rVV10 relaxation, 5 runs (72 atoms): from 19 s (18 k-points, 2 steps) to 46 s (18 k-points, 15 steps) on 16 vCPUs, summing to 2.3 min.", "r²SCAN+rVV10 single point with band energies, 2 runs (72 atoms, 18 k-points): 26 s (bands at 77 k-points) and 33 s (bands at 39 k-points) on 16 vCPUs.", "Together these used 69 vCPU-minutes."]}}